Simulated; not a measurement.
{"formula": "Y3Co4Ga4", "space_group": "I-43m", "property": "altermagnetism and spin splitting", "method": {"name": "r²SCAN", "program": "dft", "known_error": "Its classing of a given order agreed with a second analysis for all 137 antiferromagnets in our tests, so it is as sure as the calculated order and structure."}, "notes": ["The remaining notes are on the crystal's structure and ground state.", "r²SCAN puts the magnetic metals Cr, Fe and Co too low in energy beside many of their compounds, so one that has been made can seem unstable, most of all where that element is among its competing phases.", "r²SCAN can give a metal moments that are too large, or that the real one lacks, and can choose the wrong order."], "caution": "The crystal's structure or ground state is in some doubt; see the notes after the results.", "structure": {"cell": {"a": 7.276}, "sites": [["Y", "6b", 0, 0.5, 0.5], ["Co", "8c", 0.1203, 0.1203, 0.1203], ["Ga", "8c", 0.3021, 0.3021, 0.3021]], "relaxed_in": "r²SCAN", "starting_structure": "a calculated one from the Alexandria database"}, "values": {"is_altermagnet": false, "largest_spin_moment_within_a_sphere_μB": 1.21, "best_other_order_less_best_altermagnet_meV_per_magnetic_atom": -1.1}, "ground_state": {"method": "r²SCAN", "program": "dft", "energy_above_hull_meV_per_atom": 78, "magnetic_order": "antiferromagnetic"}, "notes_on_the_results": {"notes": ["In the calculated order, spins are opposed in 2/3 of the Co–Co pairs at 2.48 Å. The real crystal's pattern can be another.", "It isn't an altermagnet, since a translation takes one spin's atoms to the other's, which makes the two spins' bands the same at every k-point. Of the orders that were searched, the best altermagnet lies within 4 meV per Co of it, which is too close to rank. The two oppose about the same shares of the near pairs of spins, so a list of orders by those shares may show them as one.", "The remaining notes are on the crystal's structure and ground state.", "In its magnetic order, a distortion strains the crystal by up to 1.1% and shifts atoms by up to 0.04 Å, which is averaged out in the structure that is given."]}}